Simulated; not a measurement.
{"formula": "VMo2Cr6", "space_group": "C2/m", "property": "magnetic ground state among collinear orders", "method": {"name": "r²SCAN", "program": "dft", "known_error": "On metals of V to Ni other than oxides and halides in our tests, it told rightly whether a magnet has a net moment or is an antiferromagnet in 82 of 96, made strong magnets' net moments 14% too large on average, and gave moments to 13 of 22 that have no magnetic order. Its competing phases and elements may have used any of our builds. Put on one zero, their energies agreed within 0.13 meV per atom in nine of ten, but about one magnetic run in fifty ended in another state."}, "notes": ["The moments are spins alone, and a site's is that within a sphere whose radius is about 0.4 of its atom's shortest bond.", "A label such as Cr1 counts that element's sites, in the structure's order.", "r²SCAN puts the magnetic metals Cr, Fe and Co too low in energy beside many of their compounds, so one that has been made can seem unstable, most of all where that element is among its competing phases.", "Plain r²SCAN's moments in the antiferromagnetic metals that we tested were about right where the measured ones are large, but 1 to 2 μB too high where those are about 2 μB or less. Plain r²SCAN also gives moments, small or large, to many metals that have no magnetic order."], "caution": "Some of these results are doubtful; see the notes after them.", "structure": {"cell": {"a": 9.52, "b": 3.005, "c": 9.015, "beta": 108.72}, "sites": [["V", "2a", 0, 0, 0], ["Mo", "4i", 0.3333, 0, 0.7787], ["Cr", "4i", 0.0021, 0, 0.3359], ["Cr", "4i", 0.3317, 0, 0.113], ["Cr", "4i", 0.3346, 0, 0.4436]], "relaxed_in": "r²SCAN", "starting_structure": "a calculated one from the Alexandria database"}, "values": {"magnetic_order": "antiferromagnetic", "kind_of_order_is_decided_in_this_method": true, "net_moment_μB_per_formula_unit": 0.0, "site_moments_μB": {"V": [1.2, -1.2], "Mo": [0.93, -0.93], "Cr1": [2.33, -2.33], "Cr2": [2.22, -2.22], "Cr3": [2.35, -2.35]}, "list_of_orders": [{"order": "the ground state's order (spins opposed in all of the Cr1–Cr3 pairs at 2.58 Å, all of the Cr2–Mo pairs at 2.58 Å and all of the Cr1–Cr3 pairs at 2.60 Å)", "energy_meV_per_magnetic_atom": -262}, {"order": "spins opposed in all of the Cr1–Cr3 pairs at 2.58 Å and all at 2.60 Å (0.6 μB on V, 0.1 μB on Mo and 1.2 to 2.0 μB on Cr)", "energy_meV_per_magnetic_atom": -50}, {"order": "spins opposed in all of the Cr1–Cr3 pairs at 2.58 Å, none of the Cr2–Mo pairs at 2.58 Å and none of the Cr1–Cr3 pairs at 2.60 Å (no moment on V, 0.2 μB on Mo and 1.4 to 1.7 μB on Cr)", "energy_meV_per_magnetic_atom": -31}, {"order": "no moments", "energy_meV_per_magnetic_atom": 0}]}, "ground_state": {"method": "r²SCAN", "program": "dft", "energy_above_hull_meV_per_atom": 113}, "notes_on_the_results": {"notes": ["By their coarse meshes of k-points, the list's energies can be several meV off.", "Spins are opposed in all of the Cr1–Cr3 pairs at 2.58 Å and in all at 2.60 Å. The spins form alternating (010) layers, 1.5 Å apart.", "This is the lowest state found from 59 collinear starts. The list's distances and energies, per V or Cr atom, are from rougher runs with fewer k-points, on one structure close to the final one. With the two compared states relaxed and with the full k-points, this state lies 170 meV per V or Cr atom below the state that parallel spins led to. Some spins of a parallel start turned over by themselves, so there is no relaxed parallel state to compare with."]}}